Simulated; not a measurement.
{"formula": "RbPH2", "space_group": "C2/c", "property": "relaxed structure and formation energy", "method": {"name": "r²SCAN", "program": "dft", "known_error": "On compounds other than oxides and halides in our tests, it missed measured formation enthalpies by 0.06 eV per atom and volumes by 1.6% on average. Its competing phases and elements may have used any of our builds. Put on one zero, their energies agreed within 0.13 meV per atom in nine of ten, but about one magnetic run in fifty ended in another state."}, "notes": ["A learned potential took the relaxation's first steps, and DFT finished it. No distortion of lower symmetry was looked for, except any that an order of spins or orbitals brings, so the crystal may be unstable against one.", "The hull is built from a list of measured and predicted phases of these elements, in the same method. Most of those were relaxed by a learned potential and then loosely by DFT, which in a few left the potential's cell as it was.", "The formation energy leaves out zero-point energy, which matters with so much hydrogen.", "The formation energy is relative to bcc Rb, black P (measured enthalpies usually start from red P or else from white P, which lies higher) and H₂ molecules.", "Our list of phases has no other structure of this formula, so none was compared.", "The gap in r²SCAN is typically 20 to 30% too narrow, by our tests."], "values": {"formation_energy_eV_per_atom": -0.357, "energy_above_hull_meV_per_atom": 0, "cohesive_energy_eV_per_atom": 2.56, "band_gap_eV": 2.48, "gap_is_direct": false, "least_direct_gap_eV": 2.49, "density_g_per_cm3": 2.17, "volume_Å3_per_atom": 22.61, "magnetic_order": "none", "dimensions_of_bonding": 3, "is_polar": false, "nearest_neighbours_Å": {"P–H": 1.43, "Rb–H": 3.0}, "neighbours": {"Rb": "6 H (2 at 3.00, 2 at 3.20 and 2 at 3.25 Å) and 5 P (1 at 3.49, 2 at 3.58 and 2 at 3.60 Å) [1 more P at 3.80 Å]", "P": "2 H at 1.43 Å (93° apart) and 5 Rb (1 at 3.49, 2 at 3.58 and 2 at 3.60 Å)", "H": "1 P at 1.43 Å and 3 Rb (1 at 3.00, 1 at 3.20 and 1 at 3.25 Å)"}, "lowest_mixture_of_other_formulas": [{"formula": "RbPH", "space_group": "P1", "share_of_atoms": 0.75, "formation_energy_eV_per_atom": -0.406, "structure_is_from": "Alexandria"}, {"formula": "H2", "share_of_atoms": 0.25}], "energy_above_that_mixture_meV_per_atom": -53}, "structure": {"cell": {"a": 7.188, "b": 7.291, "c": 7.154, "beta": 105.21}, "sites": [["Rb", "4e", 0, 0.2282, 0.25], ["P", "4e", 0, 0.7493, 0.25], ["H", "8f", 0.117, 0.3854, 0.8712]], "relaxed_in": "r²SCAN", "before_relaxation": {"source": "a calculated one from the Alexandria database", "space_group": "C2/c", "cell": {"a": 7.19, "b": 7.337, "c": 7.167, "beta": 104.15}, "sites": [["Rb", "4e", 0, 0.2287, 0.25], ["P", "4e", 0, 0.7537, 0.25], ["H", "8f", 0.1162, 0.3816, 0.8694]]}}, "notes_on_the_results": {"notes": ["The relaxed crystal is itself among the listed phases, one from Alexandria.", "No moments survive from a start with parallel spins.", "The band gap is indirect, from Γ to a point near k = (0.05, 0, 0.12). At their nearest, the two edges' k-points lie 0.13 Å⁻¹ apart. The least direct gap lies at a point near k = (0.05, 0, 0.06). Here k is in the reciprocal axes of the conventional cell."]}, "run_times": {"relaxation_and_ground_state": ["The learned potential PET-MAD, first guess at the structure, which DFT may not use (8 atoms): 16 s on 4 vCPUs (AMD EPYC).", "r²SCAN single point, 2 runs (8 atoms): 4 s (50 k-points, spin-polarised) and 11 s (240 k-points) on 4 vCPUs.", "r²SCAN relaxation (8 atoms, 50 k-points, 5 steps): 11 s on 4 vCPUs (Intel Xeon).", "r²SCAN single point with band energies, 3 runs (8 atoms, 50 k-points): from 4 s (bands at 16 k-points) to 6 s (bands at 104 k-points) on 4 vCPUs (AMD EPYC), summing to 14 s.", "Together these used 3.7 vCPU-minutes."]}}